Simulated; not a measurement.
{"material": "amorphous Hf₅₅Zr₂₀Ti₁₅Al₁₀ oxide", "family": "amorphous high-κ oxides", "design": {"base": "Hf", "second": "Ti", "second_percent": 15, "third": "Zr", "third_percent": 20, "fourth": "Al", "fourth_percent": 10, "nitrogen": 0}, "nominal_atomic_percent": {"Al": 3.39, "Hf": 18.64, "O": 66.1, "Ti": 5.08, "Zr": 6.78}, "method": "One cell of this glass, which learned potentials quenched from the melt and DFT then relaxed. One cell's values scatter about the glass's. Springs kept the hot anions from pairing. So fast a quench leaves more disorder than a real glass has, and the composition may really crystallise or unmix. VASP then calculated the cells in r²SCAN+rVV10 at one k-point, without spin. A cell counts as relaxed if no force is over 0.15 eV/Å. A learned potential proposes how the ions follow a strain or a field, and directions in which it slides are pinned. That can leave one cell's modulus a fifth too high. The moduli are Voigt's averages, an upper bound. Neighbours are counted within 1.32 times the cation's usual distance to its three nearest anions, and their means are over the cations. The mean bond length averages each kind of bond's median. The formation energy is from the elements' crystals and molecules, whose runs had their own cutoff and k-meshes, with no correction. The electrons' responses are plain r²SCAN's. The spectrum is of independent electrons on a finer mesh, with the empty bands raised by HSE06's shift. Tauc's line is fitted where α is 30,000 to 200,000 per cm, and no gap is given where it ends well below the cells' lowest transitions. The index is at 633 nm, from ε∞ in a finite field, with that spectrum's dispersion.", "check_against_measurements": {"summary": "Against measurements on dense films and bulk glasses of oxides and oxynitrides, this method's mean error, and its root-mean-square error in a change, were: density 1% low and 5% (45 cases); Young's modulus 18% low and 21% (29 cases); index 1% high and 3% (34 cases); dielectric constant κ 3% low and 37% (76 cases); Tauc gap 13% low and 23% (31 cases, and 1 with no value). Over amorphous materials of all sorts, they were 1% high and 2% for 50 bond lengths, and 1% high and 13% for 53 coordination numbers. No formation energy or thermal conductivity was compared.", "properties": {"density": {"bar": "met", "least_change_taken_as_resolved": "12%"}, "Young's modulus": {"bar": "missed, with an error in a change of 21% (23% among films), against a bar of 11% and 64% for predicting no change", "least_change_taken_as_resolved": "26%"}, "refractive index": {"bar": "missed, with an error in a change of 4.1% among films, against a bar of 3.5% and 19% for predicting no change", "least_change_taken_as_resolved": "7%"}, "dielectric constant κ": {"bar": "missed, with an error in a change of 37% (45% among films), against a bar of 15% and 90% for predicting no change", "least_change_taken_as_resolved": "57%"}, "Tauc gap": {"bar": "missed, with an error in a change of 23%, against a bar of 9% and 39% for predicting no change", "least_change_taken_as_resolved": "26%"}, "mean bond length": {"bar": "missed, with an error in a change of 2.7% among films, against a bar of 2% and 22% for predicting no change", "least_change_taken_as_resolved": "4%"}, "mean coordination number": {"bar": "missed, with an error in a change of 13% (15% among films), against a bar of 10% and 69% for predicting no change", "least_change_taken_as_resolved": "17%"}}}, "atoms_in_the_cell": {"Al": 4, "Hf": 19, "O": 68, "Ti": 5, "Zr": 7}, "density_g_per_cm3": 7.191, "youngs_modulus_gpa": 111.476, "mean_coordination": 5.971, "mean_bond_length_angstrom": 2.055, "formation_energy_ev_per_atom": -3.589, "static_dielectric_constant": 17.807, "refractive_index": 2.096, "tauc_gap_ev": 4.455, "bulk_modulus_gpa": 106.346, "shear_modulus_gpa": 42.057, "electronic_dielectric_constant": 4.252, "hse06_gap_between_levels_at_gamma_ev": 4.55, "failures": [], "structure_from_the_learned_potential": {"cubic_cell_side_angstrom": 10.825, "positions_angstrom": {"Al": [[0.09, 10.6, 6.698], [1.1, 7.908, 7.98], [2.549, 8.668, 5.494], [3.913, 5.166, 9.32]], "Hf": [[8.349, 4.99, 5.998], [8.99, 0.568, 10.678], [2.611, 6.064, 3.182], [6.987, 3.077, 8.475], [1.782, 0.783, 4.173], [7.62, 0.99, 5.285], [2.95, 7.867, 10.778], [8.475, 3.912, 0.57], [4.939, 0.781, 2.983], [4.598, 3.773, 1.359], [6.632, 6.153, 8.654], [9.444, 10.282, 3.484], [9.99, 5.05, 8.772], [4.928, 8.359, 2.847], [7.011, 5.756, 2.997], [4.994, 3.686, 4.619], [8.984, 8.497, 8.52], [1.658, 10.781, 0.979], [10.696, 2.829, 6.443]], "O": [[6.429, 7.362, 1.744], [2.359, 1.6, 0.094], [6.65, 4.387, 1.269], [0.362, 1.243, 7.646], [7.642, 1.629, 7.19], [0.402, 0.31, 2.655], [5.223, 1.747, 1.054], [5.625, 9.97, 1.673], [10.719, 7.043, 8.976], [3.079, 7.946, 4.0], [9.247, 2.174, 1.24], [2.921, 1.267, 8.401], [0.738, 3.518, 9.453], [8.058, 4.831, 9.577], [8.687, 1.371, 3.543], [5.005, 9.912, 4.146], [5.708, 7.311, 7.253], [5.012, 5.152, 2.945], [5.81, 1.4, 8.962], [4.54, 6.903, 9.637], [7.706, 9.893, 4.515], [7.07, 10.416, 10.439], [10.739, 9.136, 7.585], [6.802, 4.704, 7.17], [6.119, 1.858, 4.262], [2.541, 8.452, 8.779], [8.902, 4.588, 2.543], [6.078, 0.014, 6.38], [6.81, 4.518, 4.632], [4.017, 8.949, 6.418], [9.097, 7.334, 1.774], [3.006, 5.529, 7.916], [0.2, 0.54, 10.358], [10.193, 5.158, 0.043], [4.117, 2.728, 3.034], [5.55, 4.491, 9.294], [7.563, 9.089, 7.237], [9.796, 0.425, 5.543], [3.391, 4.992, 4.861], [9.488, 8.861, 10.477], [3.33, 4.026, 10.503], [7.431, 7.655, 9.768], [6.032, 7.411, 4.236], [0.041, 4.925, 6.841], [1.941, 3.202, 6.655], [4.81, 3.133, 6.621], [10.481, 8.662, 4.044], [0.683, 2.399, 4.502], [0.602, 3.424, 1.685], [9.249, 3.403, 5.092], [8.521, 6.373, 4.526], [8.762, 10.65, 8.69], [8.624, 6.45, 7.628], [3.645, 7.274, 1.694], [2.754, 4.627, 1.851], [3.435, 1.329, 5.16], [1.685, 7.422, 6.414], [1.518, 10.165, 5.579], [3.432, 9.914, 0.149], [0.841, 6.584, 2.087], [8.703, 10.226, 1.62], [1.777, 6.236, 10.574], [5.249, 9.679, 8.793], [9.097, 3.563, 7.669], [0.953, 5.753, 4.407], [1.21, 8.802, 0.586], [8.077, 2.323, 10.015], [2.964, 0.247, 2.627]], "Ti": [[6.924, 0.0, 8.092], [4.353, 8.305, 8.118], [3.406, 2.071, 6.837], [1.396, 1.762, 9.372], [1.448, 4.369, 0.452]], "Zr": [[10.24, 6.823, 3.548], [2.004, 5.299, 6.278], [10.686, 7.251, 0.392], [6.149, 8.873, 5.702], [7.616, 8.658, 0.756], [5.118, 0.208, 10.557], [9.97, 2.875, 3.078]]}}, "structure_relaxed_by_dft": {"cubic_cell_side_angstrom": 10.806, "positions_angstrom": {"Al": [[0.12, 10.582, 6.683], [1.107, 7.89, 7.95], [2.543, 8.65, 5.448], [3.873, 5.185, 9.306]], "Hf": [[8.33, 4.964, 5.994], [8.977, 0.567, 10.665], [2.634, 6.027, 3.166], [6.966, 3.084, 8.466], [1.809, 0.843, 4.181], [7.632, 1.016, 5.273], [2.958, 7.89, 10.757], [8.465, 3.897, 0.575], [4.96, 0.768, 2.934], [4.581, 3.74, 1.331], [6.599, 6.145, 8.652], [9.447, 10.243, 3.473], [9.956, 5.045, 8.757], [4.934, 8.328, 2.823], [6.976, 5.71, 3.006], [4.959, 3.634, 4.616], [8.976, 8.471, 8.476], [1.651, 10.776, 1.015], [10.646, 2.784, 6.455]], "O": [[6.453, 7.33, 1.756], [2.31, 1.67, 0.192], [6.629, 4.349, 1.279], [0.405, 1.227, 7.645], [7.649, 1.642, 7.183], [0.403, 0.383, 2.684], [5.212, 1.737, 1.018], [5.601, 9.92, 1.614], [10.71, 7.026, 8.938], [3.082, 7.931, 3.955], [9.205, 2.144, 1.251], [2.959, 1.315, 8.495], [0.709, 3.537, 9.453], [8.02, 4.819, 9.567], [8.655, 1.327, 3.514], [5.041, 9.897, 4.108], [5.705, 7.307, 7.231], [4.971, 5.116, 2.939], [5.81, 1.4, 8.93], [4.536, 6.904, 9.614], [7.741, 9.863, 4.529], [7.078, 10.413, 10.409], [10.721, 9.11, 7.539], [6.784, 4.706, 7.172], [6.109, 1.839, 4.244], [2.532, 8.454, 8.759], [8.87, 4.583, 2.557], [6.097, 0.021, 6.362], [6.767, 4.497, 4.643], [4.015, 8.94, 6.37], [9.112, 7.333, 1.745], [2.965, 5.574, 7.907], [0.212, 0.531, 10.357], [10.14, 5.18, 0.03], [4.101, 2.685, 3.011], [5.509, 4.489, 9.291], [7.551, 9.069, 7.218], [9.811, 0.457, 5.541], [3.366, 4.94, 4.85], [9.49, 8.86, 10.426], [3.288, 4.065, 10.495], [7.424, 7.652, 9.745], [6.014, 7.376, 4.232], [10.801, 4.9, 6.791], [1.93, 3.198, 6.698], [4.82, 3.139, 6.652], [10.508, 8.613, 3.979], [0.689, 2.459, 4.515], [0.506, 3.46, 1.678], [9.149, 3.304, 5.112], [8.519, 6.341, 4.518], [8.761, 10.634, 8.655], [8.603, 6.44, 7.623], [3.667, 7.222, 1.661], [2.73, 4.534, 1.892], [3.437, 1.406, 5.193], [1.685, 7.414, 6.38], [1.541, 10.17, 5.548], [3.391, 9.935, 0.136], [0.845, 6.421, 2.027], [8.718, 10.186, 1.612], [1.781, 6.267, 10.528], [5.229, 9.657, 8.769], [9.066, 3.562, 7.667], [0.973, 5.762, 4.4], [1.215, 8.784, 0.673], [8.086, 2.327, 9.987], [2.973, 0.234, 2.65]], "Ti": [[6.945, 0.01, 8.066], [4.336, 8.291, 8.066], [3.408, 2.093, 6.893], [1.399, 1.796, 9.417], [1.417, 4.431, 0.509]], "Zr": [[10.225, 6.765, 3.503], [1.973, 5.279, 6.255], [10.682, 7.257, 0.361], [6.158, 8.86, 5.671], [7.617, 8.634, 0.74], [5.106, 0.202, 10.497], [9.928, 2.845, 3.095]]}}, "run_times": ["melt and quench on the learned potential PET-MAD-S 1.6 (with VASP's single points, to correct its pressure), 6 runs (98 to 103 atoms): 3,125 to 3,872 s each on 4 vCPUs (Intel Xeon).", "r²SCAN+rVV10 relaxation in VASP, 6 runs (98 to 103 atoms): 633 to 1,067 s each on 16 vCPUs (AMD EPYC).", "r²SCAN response to a field in VASP, 4 runs (101 to 103 atoms): 1,475 to 3,921 s each on 16 vCPUs (AMD EPYC).", "r²SCAN+rVV10 force constants in VASP, 4 runs (101 to 103 atoms): 771 to 2,013 s each on 16 vCPUs (AMD EPYC).", "r²SCAN+rVV10 elastic constants in VASP, 6 runs (98 to 103 atoms): 1,030 to 4,637 s each on 16 vCPUs (AMD EPYC, Intel Xeon).", "HSE06 levels in VASP, 4 runs (101 to 103 atoms): 250 to 510 s each on 16 vCPUs (AMD EPYC).", "r²SCAN optical spectrum in VASP, 4 runs (101 to 103 atoms): 1,307 to 1,828 s each on 16 vCPUs (AMD EPYC, Intel Xeon)."]}